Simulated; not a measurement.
{"formula": "Ag5In2Ga4", "space_group": "C2/m", "property": "orbital make-up of the electronic states", "method": {"name": "r²SCAN, with Löwdin's projections of the states", "program": "our DFT code", "known_error": "In our tests on 61 crystals, our DFT code and VASP agreed within 0.05 eV on a centre and 1 point on a share nine times in ten, but another choice of orbitals often changes a share by 10 to 60% of itself, and typically moves a centre by 0.1 eV, or by 0.3 for an early metal's d and 0.7 for a metal's p."}, "notes": ["Our DFT code projects the states on free atoms' orbitals, made orthogonal by Löwdin's method, and our own script averages over energy, so counts and shares are approximate.", "A shell's centre is the mean energy of the middle 80% of its filled states, over all its element's atoms, and its marks are the means around their 10% and 90% points. Its count includes its share of the bonds, so a formally empty shell has one too.", "Energies are from the Fermi level, and states are counted down to −12 eV, or −17 for In 5s, In 5p, Ga 4s and Ga 4p. A shell may have gaps between its marks, so its centre is a mean and needn't be a level. Weight in a distant band can pull a mark far out, and the centre too.", "Densities of states are of both spins, and are converged to about 5%, except beside narrow peaks and in dips. Those at the Fermi level are averaged over about 0.1 eV, so beside a steep edge they take in its tail.", "The rest of the states lies in shells that aren't named, such as most elements' outer s, or in no orbital, as between the atoms. Most metals' empty p shells aren't projected on, so their neighbours' counts and shares take in part of that weight.", "These states are calculated without spin–orbit coupling, which would split In 5p."], "structure": {"cell": {"a": 11.508, "b": 5.707, "c": 7.267, "beta": 117.88}, "sites": [["Ag", "2a", 0, 0, 0], ["Ag", "8j", 0.1018, 0.2483, 0.402], ["In", "4i", 0.1601, 0, 0.7859], ["Ga", "4i", 0.2583, 0, 0.2537], ["Ga", "4i", 0.4233, 0, 0.0832]], "relaxed_in": "r²SCAN", "starting_structure": "a calculated one from the Alexandria database"}, "values": {"filled_shells": {"Ag 4d": {"electrons_per_atom": 9.8, "centre_eV": -5.17, "lower_mark_eV": -6.3, "upper_mark_eV": -4.1}, "In 5s": {"electrons_per_atom": 1.2, "centre_eV": -5.51, "lower_mark_eV": -9.2, "upper_mark_eV": -1.4}, "In 5p": {"electrons_per_atom": 2.1, "centre_eV": -3.68, "lower_mark_eV": -8.2, "upper_mark_eV": -0.6}, "Ga 4s": {"electrons_per_atom": 1.3, "centre_eV": -6.16, "lower_mark_eV": -9.4, "upper_mark_eV": -1.5}, "Ga 4p": {"electrons_per_atom": 2.2, "centre_eV": -3.46, "lower_mark_eV": -7.6, "upper_mark_eV": -0.5}}, "states_at_the_fermi_level_per_eV_per_atom": 0.32, "mean_states_per_eV_per_atom_in_ranges_from_the_fermi_level": {"−1.5 to 0 eV": 0.34, "−0.3 to 0 eV": 0.31, "0 to 0.3 eV": 0.29, "0 to 1.5 eV": 0.31}, "shares_at_the_fermi_level_percent": {"Ga 4p": 45, "In 5p": 18, "Ga 4s": 10, "Ag 4d": 8, "In 5s": 6, "the rest": 14}, "states_at_the_fermi_level_per_eV_per_atom_of_its_element": {"Ag 4d": 0.053, "In 5s": 0.1, "In 5p": 0.32, "Ga 4s": 0.087, "Ga 4p": 0.39}}, "ground_state": {"method": "r²SCAN", "program": "our DFT code", "energy_above_hull_meV_per_atom": 97, "magnetic_order": "none"}, "notes_on_the_results": {"notes": ["Within 1.5 eV of the Fermi level the density of states, per eV and atom and averaged over about 0.1 eV, is highest (0.41) at −0.80 eV. Within 1.5 eV of the Fermi level it is lowest (0.27) at +0.30 eV."]}, "run_times": {"this_property": ["Our DFT code, r²SCAN single point with density of states (11 atoms, 294 k-points, 1,690-point k-mesh for the density of states): 41 s on 16 vCPUs (AMD EPYC)."]}}